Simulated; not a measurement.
{"material": "amorphous Si₈₇Al₁₃ oxynitride with 43% N", "nominal_atomic_percent": {"Al": 5.01, "N": 26.41, "O": 35.01, "Si": 33.56}, "how_its_cells_were_made": "The learned potential PET-MAD-S 1.6 cooled 6 melts of about 99 atoms (starting temperature 3600 to 4400 K) at 79 to 96 K/ps, with its pressure corrected to DFT's, to 45% of their starting temperature, and then to 300 K in a few ps. VASP, in r²SCAN+rVV10 without spin, then relaxed each glass's atoms and volume at 0 K. Springs kept the hot anions from pairing. So fast a quench leaves more disorder than a real glass has, and the composition may really crystallise or unmix.", "cell": "Number 5 of 6. One cell's values scatter about the glass's.", "atoms_in_the_cell": {"Al": 5, "N": 27, "O": 35, "Si": 34}, "structure": {"method": "A learned potential's quench, last relaxed in r²SCAN+rVV10 by our DFT code.", "cubic_cell_side_angstrom": 10.915, "positions_angstrom": {"Al": [[1.69, 0.23, 0.64], [6.31, 1.09, 5.05], [1.77, 8.68, 10.67], [3.21, 2.98, 3.67], [0.16, 1.26, 3.98]], "N": [[0.05, 5.23, 4.97], [1.7, 3.62, 0.68], [9.22, 8.94, 9.94], [2.19, 7.14, 4.65], [3.07, 1.66, 5.07], [6.12, 5.95, 2.3], [5.08, 8.71, 2.19], [9.53, 0.58, 3.24], [0.2, 3.09, 9.17], [4.44, 3.44, 7.16], [10.43, 5.15, 0.09], [10.01, 2.82, 1.48], [0.78, 1.09, 1.91], [5.28, 0.21, 1.68], [3.51, 1.22, 7.83], [3.8, 2.64, 1.94], [7.77, 7.07, 3.82], [6.2, 4.79, 10.52], [10.56, 7.92, 4.16], [9.16, 9.51, 5.28], [1.23, 3.0, 3.59], [0.92, 10.71, 4.75], [8.17, 4.82, 1.6], [6.92, 10.48, 3.78], [1.6, 3.43, 6.56], [6.15, 5.11, 5.42], [8.48, 3.2, 10.06]], "O": [[8.99, 2.43, 7.54], [0.44, 6.01, 2.51], [0.74, 7.58, 0.48], [8.67, 4.21, 5.71], [0.87, 8.68, 6.4], [3.8, 3.28, 9.91], [3.24, 10.45, 3.38], [6.8, 2.64, 6.11], [2.83, 8.13, 9.5], [0.71, 10.15, 10.44], [9.12, 7.23, 1.37], [7.16, 7.27, 10.59], [9.01, 6.85, 6.14], [2.84, 1.2, 10.8], [6.83, 4.43, 8.0], [5.46, 2.03, 3.82], [10.45, 5.05, 7.51], [1.65, 5.01, 9.07], [4.57, 9.51, 8.17], [3.15, 9.87, 5.97], [9.34, 0.25, 0.54], [5.49, 0.15, 6.24], [7.56, 9.25, 1.35], [3.38, 4.63, 4.28], [2.71, 9.68, 1.0], [10.31, 2.46, 5.23], [6.38, 2.88, 1.52], [8.18, 1.1, 5.35], [5.22, 6.96, 8.73], [3.32, 7.49, 7.05], [3.43, 6.46, 2.4], [4.65, 6.86, 0.25], [6.01, 2.27, 9.18], [9.85, 0.69, 9.08], [4.85, 7.07, 4.39]], "Si": [[10.9, 9.34, 5.14], [8.98, 7.83, 4.83], [9.93, 1.1, 1.73], [9.95, 10.39, 10.14], [9.22, 3.99, 0.54], [7.92, 6.36, 2.27], [5.99, 4.02, 6.61], [6.52, 4.47, 1.27], [3.49, 6.21, 4.03], [3.13, 2.7, 0.37], [6.39, 9.9, 2.3], [10.72, 6.49, 1.09], [0.78, 2.86, 1.91], [2.59, 0.06, 4.76], [0.81, 4.14, 7.93], [0.63, 6.56, 4.05], [4.8, 7.08, 1.82], [5.28, 1.86, 2.22], [4.26, 10.72, 7.16], [8.24, 8.37, 0.16], [6.26, 6.22, 4.32], [4.0, 8.0, 8.44], [3.99, 10.01, 2.01], [6.93, 3.64, 9.41], [0.82, 4.27, 10.29], [5.83, 6.43, 10.14], [2.36, 8.2, 6.0], [8.56, 2.6, 6.01], [8.48, 10.75, 4.29], [4.48, 2.49, 8.64], [9.69, 5.38, 6.12], [9.61, 2.3, 9.01], [0.62, 3.62, 5.08], [3.1, 2.47, 6.58]]}}, "density": {"method": "The volume that VASP's r²SCAN+rVV10 gave after the learned potential's quench.", "known_error": "It was 4% from the measured density (root mean square) in 45 oxide glasses and dense films.", "g_per_cm3": 2.59}, "thermal_conductivity": {"method": "Calculated by the harmonic theory of Allen and Feldman, in r²SCAN+rVV10 without spin, by our plane-wave PAW DFT code. That relaxed the cell's atoms again at its volume, to 0.003 eV/Å, and found its force constants by perturbation theory, at 500 eV and Γ. They were interpolated to 4×4×4 wavevectors, with the long-ranged forces of the Born charges. A mode's diffusivity sums its couplings to the others by the heat flux, and we gave that sum's delta function a Gaussian's standard deviation of 1.7 meV, which is four spacings of the lower half of the modes. The modes have Bose–Einstein statistics, and the structure is frozen at every temperature. Anharmonicity, the long free paths of sound waves, any electrons' heat and a film's interfaces are left out.", "known_error": "It usually reads low, and it failed its check on films. For about 55 bulk oxide glasses at room temperature, it gave a median 0.8 of the measured value, and 0.65 to 1.1 for eight in ten. About a quarter of those were measured as diffusivities, which we multiplied by our own heat capacities. For 19 oxide and nitride films the median was 0.8 too, but that range was 0.5 to 1.6, and it predicted the changes between one laboratory's films no better than assuming none. In–Zn and In–Ga–Zn oxides read 0.45 to 0.75, and no oxide of Hf or Zr could be checked. Other temperatures are nearly unchecked, and the cold values can be much lower still, as Si₃N₄'s was at 100 K.", "at_300_k_w_per_m_k": 1.04, "along_x_y_and_z_at_300_k_w_per_m_k": [1.1, 1.01, 1.02], "by_temperature_w_per_m_k": {"100 K": 0.428, "150 K": 0.652, "200 K": 0.82, "250 K": 0.947, "300 K": 1.04, "400 K": 1.17, "500 K": 1.26, "600 K": 1.31}}, "dielectric_response": {"method": "Perturbation theory in r²SCAN+rVV10 by our DFT code, on a shifted 2×2×2 mesh, with the ions' part from the harmonic modes at Γ. One soft mode can dominate that part in a cell.", "known_error": "These weren't themselves checked against measurements. In 356 oxide cells both constants were a median 2% above those of a method in VASP, whose static constant erred by about 25% against measured oxides. That one was 1.6 to 1.8 times too high for five of nine films with much La or Zr, and only 0.4 to 0.6 of the four highest measured constants, those of Nb₂O₅, SrTa₂O₆, LaLuO₃ and a bismuth borate.", "electronic_dielectric_constant": 2.89, "static_dielectric_constant": 5.96, "mean_born_charges_e": {"Al": 2.74, "N": -2.14, "O": -1.81, "Si": 3.16}}, "run_times": ["r²SCAN+rVV10 relaxation, perturbation theory with a field and Allen–Feldman sums in our DFT code (101 atoms): 399 s on 16 vCPUs (AMD EPYC)."]}